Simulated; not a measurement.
{"material": "amorphous SiO₂/largely crystalline HfO₂ with an oxide layer of 75% W and 25% Ge", "family": "dipole layers between amorphous silica and largely crystalline hafnia", "design": {"dopant": "W", "codopant": "Ge", "share": 25}, "added_cations_1e14_per_cm2": {"Ge": 1.81, "W": 5.44}, "method": "Learned potentials made this structure. NEP89 quenched the two films, and PET-MAD relaxed them, and then, with every mass set to 25 u, melted the middle of the stack at 5000 K, held it at 3200 K for 4.5 ps, cooled it to 1400 K in 9 ps and then to 100 K, and relaxed it. r²SCAN at 500 eV (PAW, Γ point, dipole correction) then relaxed it for up to 12 steps, towards 0.12 eV/Å. Atoms tagged 0 stayed where the potentials put them, and those tagged 2 moved as one body. The undoped stacks' and crystalline oxides' values were calculated beforehand in the DFT code, with the same PAW files. A threshold shift is the vacuum step of a blank, which is the same stack with a layer of HfO₂, less this stack's.", "check_against_measurements": "This method missed its check: for six elements, differences between mean shifts were 0.32 V off, where 0.25 was allowed and predicting no change gives 0.44. That supports a large change's direction, and not its size. The other quantities are unchecked. No measured shift was compared for Ge. No measured shift was compared for W.", "limits": "There is no silicon channel, gate metal or fixed charge, and the layer was put at the interface by hand. The potentials have no explicit long-range electrostatics. PET-MAD's energies favour large dipoles more than r²SCAN's do, so it probably exaggerates differences between layers. The slab's free faces can set its gap. The melt's height is fixed by an assumed volume for each oxide, which the added thickness mostly repeats.", "note": "This is one small glass. Its step scatters from glass to glass by 0.6 to 1.2 V, depending on the layer, so only the mean of many is a prediction. A state's shares are as the DFT code divides it among the atoms, and another division would give other shares.", "zero_of_the_shifts": "The blank only adds HfO₂ to HfO₂, which should shift nothing, yet its vacuum step lies 0.26 ± 0.05 V from that of the stack with no layer, for an unknown cause. So the zero of these shifts is unsure by about that much, and those from the blank were mostly more negative than the measured ones.", "threshold_shift_of_all_cells_V": {"mean": -0.291, "standard_error": 0.09, "cells": 120, "mean_from_the_stack_with_no_layer": -0.028}, "r2SCAN": {"vacuum_step_hafnia_less_silica_eV": -1.574, "slab_gap_eV": 2.901, "highest_filled_state_shares": {"O": 0.95, "Si": 0.0, "Hf": 0.05, "W": 0.0, "Ge": 0.0}, "lowest_empty_state_shares": {"O": 0.38, "Si": 0.0, "Hf": 0.06, "W": 0.56, "Ge": 0.01}, "threshold_shift_V": -0.019, "largest_force_left_eV_per_angstrom": 1.174, "dopants": {"Ge": {"effective_coordination_number": 4.43, "oxygen_bond_angstrom": 1.803, "share_of_its_oxygens_on_Si": 0.0, "share_of_its_oxygens_on_Hf": 0.38}, "W": {"effective_coordination_number": 4.6, "oxygen_bond_angstrom": 1.838, "share_of_its_oxygens_on_Si": 0.07, "share_of_its_oxygens_on_Hf": 0.48}}, "Si_O_Si_bridges": 47, "oxygens_on_one_Si": 2, "O_O_bonds": 0}, "structure_from_the_learned_potentials": {"cell_angstrom": [10.5, 10.5, 30.0], "elements": "O O O Si O Si O Si O O O Si Si O Si O Si O O Si O O O Si Si O O O Si Si O Si O Si O Si O Si O Si O O Si O Si O O O O Si O O O O O O O O O O Si O Si O Si O O O O O Si O O O O O Hf O Hf Hf Hf Hf O O O O Hf O O Hf O O Hf O O Hf O O Hf O O O Hf O O O O Hf O Hf Hf O O O Hf O Hf O Hf O Hf O O Hf O O O O O O O O O O Hf Hf O Hf O Hf O O Hf O W W O O O W O W O O O O O O Ge O Ge W O O O O O O O O W O O O", "tags": "000101100101110000010110110111000110101010011011010010101100001101010001111121112211212122222212221121112121221222111212111222212112112122122112111111111111111111111111111111", "positions_angstrom": [[5.747, 2.725, 7.457], [1.735, 3.892, 5.488], [0.318, 4.396, 7.635], [6.338, 2.995, 8.902], [6.294, 5.914, 7.317], [4.787, 3.637, 11.296], [1.594, 3.736, 9.782], [0.259, 4.372, 6.007], [9.318, 0.576, 5.226], [7.352, 6.064, 12.396], [5.131, 6.697, 5.221], [9.815, 8.595, 11.142], [0.728, 4.932, 9.092], [0.729, 2.131, 11.745], [8.843, 1.992, 5.887], [10.344, 5.91, 5.604], [7.461, 5.685, 8.419], [9.013, 8.357, 5.866], [1.593, 8.544, 7.59], [6.625, 9.08, 10.797], [6.5, 4.325, 5.266], [5.806, 9.108, 9.389], [10.179, 10.016, 11.907], [5.953, 2.95, 5.868], [1.64, 7.937, 9.086], [5.834, 7.886, 11.585], [3.918, 0.04, 8.453], [9.978, 5.233, 10.138], [10.217, 5.536, 11.742], [4.302, 8.98, 8.779], [9.634, 3.344, 5.397], [9.035, 6.769, 6.068], [1.346, 0.962, 8.259], [1.69, 3.43, 11.38], [6.455, 0.003, 11.573], [6.416, 5.857, 5.687], [0.358, 8.495, 9.901], [2.049, 9.017, 6.108], [6.99, 1.766, 9.73], [10.226, 0.905, 8.29], [6.938, 6.326, 9.816], [4.352, 7.884, 7.56], [3.193, 3.701, 6.216], [1.577, 6.315, 9.009], [6.224, 6.348, 11.277], [0.735, 9.336, 5.25], [3.079, 8.406, 9.724], [5.068, 5.235, 11.536], [9.304, 1.963, 7.456], [6.983, 1.519, 11.336], [8.743, 6.346, 7.641], [9.842, 10.011, 7.563], [1.163, 4.825, 12.081], [4.4, 3.028, 5.303], [8.234, 8.74, 10.694], [3.531, 5.275, 6.697], [5.014, 3.469, 9.709], [3.278, 3.227, 11.749], [7.236, 1.981, 5.552], [2.794, 10.474, 6.215], [9.833, 9.723, 5.963], [7.792, 6.409, 5.113], [9.996, 1.083, 11.426], [7.685, 10.424, 14.845], [3.943, 6.858, 6.323], [9.793, 1.023, 9.825], [7.516, 4.09, 8.736], [10.048, 7.164, 11.96], [2.828, 7.73, 5.51], [3.059, 2.506, 7.338], [2.815, 0.906, 7.568], [8.505, 1.62, 11.984], [2.332, 10.49, 21.083], [5.569, 2.815, 17.704], [0.52, 5.008, 19.276], [9.336, 2.58, 21.259], [0.542, 5.496, 24.457], [0.355, 6.906, 16.448], [9.307, 3.82, 19.556], [0.613, 1.236, 20.767], [2.293, 8.161, 23.352], [7.541, 5.497, 24.457], [5.866, 7.901, 21.226], [9.255, 7.874, 21.119], [7.543, 6.749, 22.873], [7.649, 7.674, 16.451], [9.291, 8.16, 23.355], [5.67, 2.611, 21.144], [7.54, 4.025, 23.069], [5.788, 2.91, 23.359], [0.541, 9.276, 23.069], [9.29, 4.349, 24.884], [7.543, 0.245, 24.463], [7.539, 1.499, 22.881], [7.734, 3.151, 14.369], [0.542, 0.244, 24.463], [5.796, 9.598, 24.884], [2.291, 4.347, 24.886], [2.202, 3.858, 19.519], [7.639, 9.938, 19.146], [7.544, 9.278, 23.066], [5.892, 5.319, 21.077], [7.532, 6.458, 20.622], [7.677, 2.403, 19.335], [5.786, 1.541, 24.835], [4.247, 3.394, 15.486], [2.29, 6.789, 24.824], [0.472, 6.389, 20.774], [5.791, 6.792, 24.827], [4.04, 5.497, 24.455], [5.923, 3.781, 19.497], [4.038, 4.024, 23.067], [9.289, 9.596, 24.887], [9.293, 1.539, 24.835], [7.748, 9.908, 16.969], [0.902, 10.219, 19.209], [5.642, 9.079, 19.541], [2.289, 1.537, 24.838], [9.66, 9.066, 19.362], [5.789, 4.351, 24.881], [4.026, 1.189, 20.792], [5.589, 5.653, 16.913], [3.491, 0.92, 16.608], [2.289, 2.907, 23.362], [0.541, 6.748, 22.872], [4.042, 6.75, 22.871], [2.294, 9.595, 24.882], [2.302, 8.012, 21.246], [9.294, 6.79, 24.829], [0.488, 2.517, 19.277], [8.458, 1.44, 16.735], [0.541, 1.497, 22.88], [2.282, 5.415, 21.011], [2.4, 3.59, 17.456], [9.289, 2.909, 23.36], [4.136, 6.291, 20.792], [4.038, 1.498, 22.88], [5.794, 8.161, 23.352], [6.405, 7.234, 18.896], [4.044, 0.244, 24.462], [4.046, 9.277, 23.068], [2.289, 2.613, 21.239], [7.662, 1.086, 20.763], [0.541, 4.024, 23.07], [2.814, 7.735, 16.039], [3.832, 2.504, 17.14], [3.879, 7.748, 19.393], [5.972, 2.675, 11.98], [3.888, 10.15, 19.284], [7.714, 4.944, 13.836], [7.546, 4.894, 19.253], [9.251, 6.501, 16.986], [10.128, 1.381, 14.454], [9.246, 4.782, 17.302], [2.234, 8.614, 14.712], [3.055, 5.893, 15.535], [4.097, 4.78, 19.376], [3.61, 2.215, 19.14], [4.629, 5.08, 15.552], [8.53, 5.84, 15.058], [5.989, 7.388, 17.128], [8.508, 1.524, 14.956], [5.821, 0.128, 20.874], [4.626, 7.881, 15.909], [9.432, 0.064, 20.806], [9.244, 5.282, 21.032], [9.253, 4.65, 12.728], [0.868, 7.805, 19.342], [2.437, 8.624, 17.559], [9.028, 7.054, 18.714], [2.362, 9.045, 19.673], [5.884, 9.226, 17.455], [5.914, 5.155, 14.288], [9.498, 9.294, 17.37]]}, "structure_after_r2SCAN": {"cell_angstrom": [10.5, 10.5, 30.0], "elements": "O O O Si O Si O Si O O O Si Si O Si O Si O O Si O O O Si Si O O O Si Si O Si O Si O Si O Si O Si O O Si O Si O O O O Si O O O O O O O O O O Si O Si O Si O O O O O Si O O O O O Hf O Hf Hf Hf Hf O O O O Hf O O Hf O O Hf O O Hf O O Hf O O O Hf O O O O Hf O Hf Hf O O O Hf O Hf O Hf O Hf O O Hf O O O O O O O O O O Hf Hf O Hf O Hf O O Hf O W W O O O W O W O O O O O O Ge O Ge W O O O O O O O O W O O O", "tags": "000101100101110000010110110111000110101010011011010010101100001101010001111121112211212122222212221121112121221222111212111222212112112122122112111111111111111111111111111111", "positions_angstrom": [[5.747, 2.725, 7.457], [1.735, 3.892, 5.488], [0.318, 4.396, 7.635], [6.334, 3.003, 8.909], [6.294, 5.914, 7.317], [4.842, 3.63, 11.327], [1.617, 3.732, 9.758], [0.259, 4.372, 6.007], [9.318, 0.576, 5.226], [7.529, 6.041, 12.354], [5.131, 6.697, 5.221], [9.854, 8.628, 11.135], [0.729, 4.929, 9.1], [0.747, 2.163, 11.73], [8.843, 1.992, 5.887], [10.344, 5.91, 5.604], [7.461, 5.685, 8.419], [9.013, 8.357, 5.866], [1.593, 8.544, 7.59], [6.664, 9.051, 10.814], [6.5, 4.325, 5.266], [5.804, 9.091, 9.424], [10.188, 10.056, 11.914], [5.953, 2.95, 5.868], [1.646, 7.946, 9.086], [5.909, 7.851, 11.626], [3.918, 0.04, 8.453], [10.005, 5.215, 10.186], [10.329, 5.578, 11.77], [4.311, 8.978, 8.786], [9.634, 3.344, 5.397], [9.035, 6.769, 6.068], [1.346, 0.962, 8.259], [1.743, 3.441, 11.358], [6.533, -0.021, 11.582], [6.416, 5.857, 5.687], [0.384, 8.556, 9.887], [2.049, 9.017, 6.108], [6.958, 1.75, 9.718], [10.226, 0.905, 8.29], [6.942, 6.313, 9.82], [4.352, 7.884, 7.56], [3.193, 3.701, 6.216], [1.555, 6.327, 9.012], [6.326, 6.31, 11.331], [0.735, 9.336, 5.25], [3.087, 8.401, 9.723], [5.174, 5.201, 11.636], [9.304, 1.963, 7.456], [7.012, 1.51, 11.332], [8.743, 6.346, 7.641], [9.842, 10.011, 7.563], [1.29, 4.871, 12.032], [4.4, 3.028, 5.303], [8.274, 8.716, 10.684], [3.531, 5.275, 6.697], [5.037, 3.515, 9.728], [3.321, 3.214, 11.734], [7.236, 1.981, 5.552], [2.794, 10.474, 6.215], [9.833, 9.723, 5.963], [7.792, 6.409, 5.113], [10.005, 1.122, 11.408], [8.067, 11.111, 15.639], [3.943, 6.858, 6.323], [9.804, 1.017, 9.816], [7.516, 4.09, 8.736], [10.17, 7.212, 11.946], [2.828, 7.73, 5.51], [3.059, 2.506, 7.338], [2.815, 0.906, 7.568], [8.537, 1.69, 11.922], [3.16, 10.785, 21.698], [6.464, 3.238, 18.196], [1.268, 5.31, 19.834], [10.163, 2.864, 21.892], [1.384, 5.757, 25.068], [1.3, 7.533, 17.007], [10.118, 4.087, 20.257], [1.429, 1.534, 21.398], [3.134, 8.421, 23.963], [8.382, 5.757, 25.068], [6.708, 8.159, 21.792], [10.044, 8.163, 21.724], [8.384, 7.01, 23.484], [8.401, 8.207, 16.924], [10.133, 8.42, 23.966], [6.523, 2.895, 21.746], [8.381, 4.286, 23.68], [6.63, 3.17, 23.97], [1.382, 9.536, 23.68], [10.131, 4.609, 25.495], [8.384, 0.505, 25.074], [8.381, 1.759, 23.492], [8.222, 3.778, 15.088], [1.383, 0.504, 25.074], [6.637, 9.858, 25.495], [3.133, 4.607, 25.497], [3.028, 4.17, 20.095], [8.471, 10.328, 19.777], [8.385, 9.538, 23.676], [6.736, 5.593, 21.614], [8.342, 6.743, 21.173], [8.482, 2.707, 19.978], [6.628, 1.802, 25.446], [4.965, 3.888, 16.048], [3.131, 7.05, 25.435], [1.269, 6.661, 21.371], [6.632, 7.052, 25.437], [4.881, 5.757, 25.066], [6.759, 4.079, 20.062], [4.879, 4.284, 23.677], [10.131, 9.856, 25.498], [10.134, 1.8, 25.446], [8.519, 10.404, 17.625], [1.65, 10.561, 19.883], [6.433, 9.392, 20.137], [3.13, 1.797, 25.448], [10.44, 9.413, 20.055], [6.63, 4.612, 25.492], [4.867, 1.531, 21.384], [6.429, 6.06, 17.249], [4.436, 1.357, 17.15], [3.13, 3.167, 23.972], [1.382, 7.009, 23.482], [4.883, 7.01, 23.482], [3.135, 9.855, 25.493], [3.196, 8.294, 21.848], [10.135, 7.05, 25.44], [1.304, 2.827, 19.919], [9.326, 1.913, 17.426], [1.382, 1.757, 23.49], [3.095, 5.715, 21.548], [3.196, 3.903, 18.074], [10.131, 3.169, 23.971], [4.966, 6.613, 21.357], [4.88, 1.758, 23.49], [6.635, 8.421, 23.963], [7.194, 7.564, 19.399], [4.885, 0.504, 25.073], [4.887, 9.537, 23.679], [3.133, 2.894, 21.828], [8.442, 1.378, 21.4], [1.383, 4.284, 23.68], [3.301, 8.16, 16.759], [4.714, 2.954, 17.668], [4.695, 8.1, 19.973], [5.972, 2.613, 11.986], [4.707, 10.506, 19.912], [8.088, 5.39, 14.035], [8.425, 5.191, 19.767], [10.06, 7.355, 17.52], [10.413, 1.92, 14.825], [9.74, 5.683, 17.24], [2.973, 9.182, 15.459], [3.681, 6.374, 16.075], [4.937, 5.163, 19.918], [4.572, 2.635, 19.736], [5.269, 5.613, 15.976], [8.948, 6.642, 14.779], [6.702, 7.775, 17.656], [8.974, 2.161, 15.685], [6.629, 0.4, 21.515], [5.16, 8.275, 16.828], [10.224, 0.367, 21.503], [10.04, 5.573, 21.673], [9.468, 4.752, 12.896], [1.642, 8.144, 20.035], [3.115, 9.133, 18.316], [9.851, 7.394, 19.309], [3.171, 9.389, 20.305], [6.706, 9.65, 18.079], [6.293, 5.697, 14.54], [10.245, 9.582, 17.98]]}, "run_times": ["melt and quench of 2 cells with the learned potential PET-MAD, 64 runs (174 atoms): 2,269 to 6,109 s each on 4 vCPUs (AMD EPYC, Intel Xeon).", "r²SCAN relaxation, 127 runs (174 atoms): 127 to 1,361 s each on 16 vCPUs (AMD EPYC, Intel Xeon).", "HSE06 single point, 4 runs (174 atoms): 421 to 807 s each on 16 vCPUs (AMD EPYC, Intel Xeon)."]}